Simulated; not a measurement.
{"formula": "KNaEuNbO5", "space_group": "P4/nmm", "property": "surface energy and band edges", "of": {"face": "(0 0 1)", "termination": "half a plane of K, with O at 0.29 Å beneath it as cut"}, "method": {"name": "r²SCAN on a slab, with HSE06 for the band edges that are marked so", "program": "dft", "known_error": "Magnets with a gap are untested, and on ten faces of other crystals ionisation energies were on average 0.8 eV too low in r²SCAN and 0.4 eV off in HSE06, and up to 1.7 and 1.1 too low."}, "notes": ["The slab was started in the crystal's magnetic order, and no other was tried at the face.", "Its f electrons can settle in other orbitals than the crystal's, which isn't checked directly. In our tests that moved a metal's surface energy by about 0.1 J/m², and made an oxide's far too high.", "The moments are sizes, for each element's outermost atoms, however deep those lie. Each is within a sphere whose radius is about 0.4 of its atom's shortest bond, so a change in that bond at the face changes the value by that alone.", "The cut leaves half of one plane on each side, and a face that ends in a whole plane can have very different values.", "The cut breaks 37.2 K–O (2.85 to 3.38 Å) and 6.2 Na–O (2.28 Å) bonds per nm², for the two new faces together.", "The slab's atoms weren't shaken in DFT, so any distortion that orders the orbitals at the face may have been missed. In our tests with a U on six faces whose ions have a choice of orbitals, shaking lowered two surface energies, by 12 and 23%.", "The slab is bare and stoichiometric. A learned potential (PET-OMat) chose its cut and starting positions, from which r²SCAN relaxed it, with its middle held. A reconstruction may have been missed.", "The remaining notes are on the crystal's structure and ground state.", "r²SCAN puts Eu's filled 4f levels too high, which narrows the gap of a compound of divalent Eu or closes it, and its volume can be 5% too small. It also binds trivalent Eu too weakly, by about 0.6 eV for each Eu atom beyond its usual error, in our test against measurement.", "Beside the open 4f shell of trivalent Ce, Eu or Yb, the gap in r²SCAN usually opens at the 4f levels, and was 4 to 8 times too narrow in our tests on five oxides.", "r²SCAN can choose the wrong magnetic order, or give one to a crystal that really has none."], "caution": "The crystal's structure or ground state is in some doubt; see the notes after the results.", "values": {"surface_energy_J_per_m2": 0.64, "ionisation_energy_eV": 4.0, "electron_affinity_eV": 3.17, "ionisation_energy_hse06_eV": 5.26, "electron_affinity_hse06_eV": 1.73, "gap_at_face_eV": 0.83, "tensile_surface_stress_averaged_over_directions_N_per_m": 0.0, "outer_atoms_move_out_from_slab_middle_A": {"K": -0.37}, "moment_within_spheres_of_topmost_atoms_μB": {"Eu": 6.04}, "their_moment_within_spheres_in_the_crystal_μB": {"Eu": 6.03}}, "structure": {"origin_choice": 2, "cell": {"a": 5.676, "c": 8.217}, "sites": [["K", "2a", 0.75, 0.25, 0], ["Na", "2c", 0.25, 0.25, 0.2422], ["Eu", "2b", 0.75, 0.25, 0.5], ["Nb", "2c", 0.25, 0.25, 0.741], ["O", "2c", 0.25, 0.25, 0.9652], ["O", "8j", 0.0184, 0.0184, 0.6691]], "relaxed_in": "r²SCAN", "starting_structure": "a calculated one from the Materials Project", "slab": {"atoms": 54, "thickness_A": 24.7, "surface_cell": {"a": 5.68, "b": 5.68, "gamma": 90.0}}}, "ground_state": {"method": "r²SCAN", "program": "dft", "energy_above_hull_meV_per_atom": 0, "magnetic_order": "antiferromagnetic"}, "notes_on_the_results": {"notes": ["The remaining notes are on the crystal's structure and ground state.", "Its Eu has a moment of about 6 μB, which marks it as trivalent, or nearly so. The real trivalent ion has no moment in its ground state, since its orbital moment, which is left out here, cancels its spin. r²SCAN also puts its one empty majority-spin 4f level at or just above the Fermi level, which closes any real gap or makes it far too narrow."]}, "run_times": {"this_property": ["The learned potential PET-OMat, first guess at the structure, which DFT may not use (18 atoms): 10 s on 4 vCPUs (AMD EPYC).", "The learned potential PET-OMat, screening and relaxations of candidate slabs, 4 runs: from 90 s (at most 96 atoms, 1 face) to 6.0 min (at most 96 atoms, 12 faces) on 16 vCPUs (AMD EPYC), summing to 13 min.", "r²SCAN relaxation in a fixed cell, 6 runs (spin-polarised, cell with vacuum): from 60 s (36 atoms, 12 k-points, 5 steps) to 3.0 min (90 atoms, 12 k-points, 5 steps) on 16 vCPUs, summing to 11 min.", "r²SCAN single point, 9 runs (spin-polarised, cell with vacuum): from 35 s (36 atoms, 25 k-points) to 3.5 min (90 atoms, 15 k-points) on 16 vCPUs, summing to 13 min.", "r²SCAN single point, 3 runs (18 atoms, spin-polarised): from 87 s (5×5×5 k-mesh) to 2.7 min (120 k-points) on 4 vCPUs (Intel Xeon), summing to 6.5 min.", "r²SCAN single point with band energies, 3 runs (spin-polarised, cell with vacuum): from 2.5 min (54 atoms, 25 k-points, bands at 28 k-points) to 7.8 min (90 atoms, 15 k-points, bands at 18 k-points) on 16 vCPUs (Intel Xeon), summing to 13 min.", "r²SCAN single point with band energies, 2 runs (18 atoms, bands at 1 k-point, spin-polarised): 19 s (32 k-points) and 27 s (64 k-points) on 4 vCPUs (Intel Xeon).", "HSE06 single point with band energies (18 atoms, 32 k-points, bands at 1 k-point, spin-polarised): 75 s on 16 vCPUs (AMD EPYC).", "HSE06 single point, 3 runs (spin-polarised, cell with vacuum): from 1.7 min (36 atoms, 6 k-points) to 4.0 min (36 atoms, 9 k-points) on 16 vCPUs, summing to 9.5 min.", "Together these used 17 vCPU-hours.", "These runs were for 3 cuts of its faces together."]}}